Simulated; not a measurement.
{"formula": "Ag5SbS6", "space_group": "C2/m", "property": "relaxed structure and formation energy", "method": {"name": "r²SCAN", "program": "dft", "known_error": "On compounds other than oxides and halides in our tests, it missed measured formation enthalpies by 0.06 eV per atom and volumes by 1.6% on average. Its competing phases and elements may have used any of our builds. Put on one zero, their energies agreed within 0.13 meV per atom in nine of ten, but about one magnetic run in fifty ended in another state."}, "notes": ["A learned potential took the relaxation's first steps, and DFT finished it. No distortion of lower symmetry was looked for, except any that an order of spins or orbitals brings, so the crystal may be unstable against one.", "The values with spin–orbit coupling rest on a further run, with no atom moved. All the others leave it out.", "The hull is built from a list of measured and predicted phases of these elements, in the same method. Most of those were relaxed by a learned potential and then loosely by DFT, which in a few left the potential's cell as it was.", "In our tests the cohesive energies of 22 transition metals missed by 0.4 eV per atom on average, and a compound carries its elements' errors in proportion.", "The states at the Fermi level are averaged over about 0.1 eV.", "A label such as Ag1 counts that element's sites, in the structure's order.", "The formation energy is relative to fcc Ag, rhombohedral Sb and orthorhombic S₈.", "Our list of phases has no other structure of this formula, so none was compared."], "values": {"formation_energy_eV_per_atom": -0.126, "energy_above_hull_meV_per_atom": 38, "cohesive_energy_eV_per_atom": 3.01, "band_gap_eV": 0.0, "states_at_fermi_level_per_eV_per_atom": 0.44, "unenhanced_sommerfeld_coefficient_mJ_per_K2_per_mol_of_atoms": 1.04, "density_g_per_cm3": 6.09, "volume_Å3_per_atom": 19.38, "magnetic_order": "none", "formation_energy_with_spin_orbit_eV_per_atom": -0.123, "band_gap_with_spin_orbit_eV": 0.0, "states_at_fermi_level_with_spin_orbit_per_eV_per_atom": 0.44, "dimensions_of_bonding": 3, "is_polar": false, "nearest_neighbours_Å": {"Ag–S": 2.54, "Sb–S": 2.54}, "neighbours": {"Ag1": "6 S (4 at 2.66 and 2 at 2.96 Å) [AgS₆ octahedron, uneven bonds, angles 84 to 96°]", "Ag2": "6 S (2 at 2.54, 2 at 2.71 and 2 at 2.88 Å) [AgS₆ octahedron, uneven bonds, angles 85 to 100°]", "Ag3": "6 S (2 at 2.58, 2 at 2.62 and 2 at 2.98 Å) [AgS₆ octahedron, uneven bonds, angles 82 to 96°]", "Sb": "6 S (4 at 2.54 and 2 at 2.56 Å) [SbS₆ octahedron]", "S1": "1 Sb at 2.56 Å and 5 Ag (2 at 2.58, 2 at 2.71 and 1 at 2.96 Å)", "S2": "5 Ag at 2.54 to 2.98 Å and 1 Sb at 2.54 Å"}, "shortest_distances_of_other_pairs_Å": {"Ag–Ag": 3.49, "Ag–Sb": 3.69}, "lowest_mixture_of_other_formulas": [{"formula": "Ag3SbS3", "space_group": "P2_1/c", "share_of_atoms": 0.583, "formation_energy_eV_per_atom": -0.218, "structure_is_from": "the Materials Project"}, {"formula": "AgS2", "space_group": "Pa-3", "share_of_atoms": 0.333, "formation_energy_eV_per_atom": -0.08, "structure_is_by_analogy": true}, {"formula": "Ag2S", "space_group": "Cmcm", "share_of_atoms": 0.083, "formation_energy_eV_per_atom": -0.125, "structure_is_from": "the Materials Project"}], "energy_above_that_mixture_meV_per_atom": 38}, "structure": {"cell": {"a": 6.713, "b": 11.252, "c": 6.615, "beta": 111.4}, "sites": [["Ag", "2a", 0, 0, 0], ["Ag", "4g", 0, 0.3451, 0], ["Ag", "4h", 0, 0.1724, 0.5], ["Sb", "2d", 0, 0.5, 0.5], ["S", "4i", 0.2422, 0, 0.7059], ["S", "8j", 0.2201, 0.3412, 0.7596]], "relaxed_in": "r²SCAN", "before_relaxation": {"source": "a calculated one from the Alexandria database", "space_group": "C2/m", "cell": {"a": 6.756, "b": 11.315, "c": 6.656, "beta": 111.38}, "sites": [["Ag", "2a", 0, 0, 0], ["Ag", "4g", 0, 0.3457, 0], ["Ag", "4h", 0, 0.1728, 0.5], ["Sb", "2d", 0, 0.5, 0.5], ["S", "4i", 0.2384, 0, 0.7068], ["S", "8j", 0.2197, 0.3398, 0.7623]]}}, "notes_on_the_results": {"notes": ["Through their 6 S, Ag1 and Ag2 each share edges with 10 Ag and 2 Sb, and corners with 4 Ag (Ag–S–Ag 168 to 176°) and 2 Sb. Through its 6 S, Ag3 shares edges with 9 Ag and 3 Sb, and corners with 6 Ag (Ag–S–Ag 168 to 176°). Through its 6 S, Sb shares edges with 12 Ag, and corners with 6 Ag.", "No lower state came from starting with parallel or opposed spins."]}, "run_times": {"relaxation_and_ground_state": ["The learned potential PET-MAD, first guess at the structure, which DFT may not use (12 atoms): 13 s on 4 vCPUs (Intel Xeon).", "r²SCAN single point, 2 runs (12 atoms): 13 s (160 k-points, light settings) and 31 s (36 k-points, spin-polarised) on 4 vCPUs.", "r²SCAN single point, 9 runs: from 9 s (12 atoms, 160 k-points, spin-polarised, light settings) to 46 s (24 atoms, 80 k-points, spin-polarised, light settings) on 16 vCPUs, summing to 2.8 min.", "r²SCAN relaxation (12 atoms, 180 k-points, 6 steps): 23 s on 16 vCPUs (Intel Xeon).", "r²SCAN single point with band energies (12 atoms, 6×6×6 k-mesh, bands at 276 k-points): 15 s on 16 vCPUs (AMD EPYC).", "r²SCAN single point with density of states (12 atoms, 84 k-points, 672-point k-mesh for the density of states): 11 s on 16 vCPUs (AMD EPYC).", "r²SCAN+SOC single point with density of states (12 atoms, 84 k-points, 672-point k-mesh for the density of states): 35 s on 16 vCPUs (AMD EPYC).", "Together these used 70 vCPU-minutes."]}}